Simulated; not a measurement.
{"formula": "Nb12IrSn3", "space_group": "Pmmm", "property": "optical response and colour of a metal", "method": {"name": "r²SCAN", "program": "dft", "known_error": "In our tests on 21 metals, its reflectance near 633 nm missed the measured one by 4 percentage points in the median, but by 19 to 28 in copper, TiN and AuAl₂, and in an earlier test by 38 in VN."}, "notes": ["The spectrum is that of independent particles, without local fields or spin–orbit coupling. The free electrons' damping isn't calculated, but taken as 0.1 eV. The transitions between bands are smeared by 0.1 eV, and their lifetimes, which would smooth peaks and dips, are left out.", "A reflectance is a flat surface's at normal incidence, and the colour is that of its mirror reflection in daylight. They and ε are means over polarisations. The film is free-standing and has that mean ε, and the sunlight is AM1.5G. The sphere is far smaller than the wavelength, and a value for a range is a mean over photon energy.", "The lowest plasmon is taken as the first energy at which ε₁ rises through zero with an ε₂ under 2, or under 5 if that zero is sharp. The strongest peak of energy loss can lie far higher. Over 8 eV ε₁ often grazes zero, so the plasmon can be many eV wide, and another zero could have counted. Its energy hasn't been tested against measurement."], "values": {"unscreened_plasma_energy_of_free_electrons_eV": 2.36, "least_unscreened_plasma_energy_over_polarisations_eV": 2.07, "polarisation_of_plasmon_and_onset": "along b", "lowest_plasmon_eV": 19.67, "interband_onset_eV": null, "reflectance_percent": {"450 nm": 57, "550 nm": 61, "633 nm": 65, "650 nm": 65}, "permittivity_at_633_nm": {"ε1": -6.9, "ε2": 32}, "interband_ε2": {"0.5 eV": 116, "0.75 eV": 69, "1 eV": 52, "1.25 eV": 46, "1.5 eV": 37, "2 eV": 30, "3 eV": 17, "5 eV": 10}, "plasmonic_quality_−ε1/ε2_at_633_nm": 0.22, "colour_CIELAB": {"L*": 83, "a*": 0, "b*": 4, "C*": 4}, "sunlight_absorbed_by_an_opaque_piece_percent": 36, "daylight_through_a_10_nm_film_percent": 16, "width_of_hyperbolic_range_eV": 0.0, "absorption_of_a_small_sphere_in_water_um2_per_um3": {"400 to 700 nm": 12, "700 to 1350 nm": 3.4}, "mean_interband_ε2_from_800_to_2500_nm": 59}, "structure": {"cell": {"a": 5.243, "b": 5.252, "c": 10.58}, "sites": [["Nb", "2m", 0, 0.2566, 0], ["Nb", "2n", 0, 0.2427, 0.5], ["Nb", "2s", 0.5, 0, 0.1161], ["Nb", "2s", 0.5, 0, 0.3698], ["Nb", "4x", 0.2545, 0.5, 0.2425], ["Ir", "1f", 0.5, 0.5, 0], ["Sn", "1h", 0.5, 0.5, 0.5], ["Sn", "2q", 0, 0, 0.2505]], "relaxed_in": "r²SCAN", "starting_structure": "a calculated one from the Alexandria database"}, "ground_state": {"method": "r²SCAN", "program": "dft", "energy_above_hull_meV_per_atom": 10, "magnetic_order": "none"}, "notes_on_the_results": {"notes": ["The free electrons' plasma energy is 2.36 eV (2.4 along a, 2.6 along b and 2.1 along c). The plasmon is given for light polarised along b, where the crystal conducts best. That polarisation's ε₁ first rises through zero at 0.91 eV, but with an ε₂ of 62 that is too damped to count as a plasmon. The lowest zero that is sharp, or has little loss, is the plasmon at 19.67 eV.", "For light polarised along b, the ε₂ of the transitions between bands is already over 1 at 0.3 eV, the lowest energy that is looked at, so no onset is given. A clear window, in which it stays under 1 just above the plasmon, is looked for only where the plasmon lies under 5 eV.", "At 633 nm, depending on the polarisation, it reflects 64% along a, 66% along b and 64% along c, a contrast of 2 points.", "The absorption of a small sphere of it in water has no strong, clear peak between 0.5 and 5 eV, but rises to 53 μm² per μm³ by 5 eV. The sphere's plasmon needs ε₁ near −3.5 and a small ε₂.", "From 1.03 eV to 1.60 eV, ε₁ is negative for one polarisation and positive for another, and that is the widest of several such stretches. But to count as hyperbolic it has to be larger in size than ε₂ in both, and no such range is 0.05 eV wide. Within that stretch it comes nearest at 1.50 eV, where ε is −3.5 + 36i along a, −0.15 + 37i along b and 3.7 + 37i along c."]}, "run_times": {"this_property": ["r²SCAN single point with independent-particle optics (16 atoms, 196 k-points, 98-point k-mesh for the optics, 259 bands, k·p interpolation between the k-points): 5.8 min on 4 vCPUs (AMD EPYC)."]}}